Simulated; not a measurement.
{"material": "Two layers of BN, parallel, at +1% biaxial strain", "series": ["Two layers of BN, parallel: the biaxial strain changes"], "method": "Plane-wave PAW DFT in VASP, with static nuclei and a dipole correction, for a free-standing stack. It's relaxed in r²SCAN+rVV10 at 550 eV and 15×15 k-points, and again in each of rev-vdW-DF2, optB86b-vdW and LDA, on that method's own lattice. The lattice is the lone layer's, with the stated strain (positive is tensile). HSE06-D3(BJ) gives single points on the r²SCAN+rVV10 structures, at 450 eV and 12×12 k-points. Levels are generalised Kohn–Sham ones, on the mesh and the lines of symmetry, or for HSE06 on its mesh and at the main method's edges and valleys. Spin–orbit coupling is left out unless it's named, and starts with spin were tried in r²SCAN+rVV10. Each layer's type of structure is assumed, and it may never have been made in that form. The whole upper layer is shifted along the cell's long diagonal, and at each shift only its mean place in the plane is held. Each stacking keeps its symmetry, which in the hollows is threefold. Barriers and stresses are read from a Fourier series through those energies and slopes. Real bilayers switch by moving their walls, so the barrier gives no coercive field. The FFT grids are set by hand, so that compared runs share them, and VASP warns wherever one is under its accurate size.", "definitions": "In the eclipsed stacking the facing anions lie over each other, and the hollow ones are a third and two thirds of the cell's long diagonal from it. A stacking's letters are its planes' sites from the bottom, with capitals for the anions and a space between layers. Two layers are parallel if the sites run the same way from the first plane of each to its second. The binding energy is against the layers alone on the same lattice, per area of one interface, and a spacing is between the facing planes of atoms. The potential's step is the electrostatic potential in the vacuum above less that below, and so is positive where the dipole points up. An electron's vacuum level is that much higher below than above. The polarisation is the dipole per area, which is ε₀ times the step. The moved electrons are those that cross the middle of a gap as the layers are put together.", "known_errors": ["Against measurements, r²SCAN+rVV10's mean absolute error, as a share of their mean, is 16% for the steps of BN's and four dichalcogenides' parallel stacks of 2 to 6 layers (chiefly Wang et al., arXiv:2108.07659, and Cao et al., arXiv:2407.20303; 14 values, mostly too low; 18% in changes between like cases, with 13 of 16 the right way; mark met); 2.8% for a BN bilayer's steps up to 1.7 GPa (arXiv:2609.30491; 5 values, mostly too high; 13% in changes between like cases, with 10 of 10 the right way; mark met); 6% for the splittings at K between the layers of WSe₂ (2 values; 36% in changes between like cases, with 1 of 1 the right way; mark met); 7% for bilayers' shear modes (10 values, mostly too low; 29% in changes between like cases, with 4 of 4 the right way; mark met); 6% for their breathing modes (7 values, mostly too low; 48% in changes between like cases, with 5 of 5 the right way; mark met); 51% for a shear wall's width in WS₂ (Weston et al., arXiv:1911.12664, who don't define it; 1 value, too high; mark missed); 0.3% for hexagonal layers' lattice constants, against their bulk crystals' (11 values, mostly too high; 2.2% in changes between like cases, with 53 of 53 the right way; mark met); 1.6% for the distances between layers' middles, against their bulk crystals' (13 values, mostly too high; 3.4% in changes between like cases, with 67 of 67 the right way; mark met). The marks are our own, and were set beforehand.", "Barriers and binding energies weren't checked against measurements. In an early sample of these bilayers, the bridge's energy differs from the RPA's by 6% (40 cases, and 30% at worst) in r²SCAN+rVV10, and by 77% (40 cases, mostly above, and 124% at worst) in HSE06-D3(BJ). Neither the RPA nor HSE06-D3(BJ) has its own spacings, on which that energy depends steeply.", "The LDA has no long-range dispersion. Its binding energies in an early sample of bilayers differ from r²SCAN+rVV10's by 34% (144 cases, mostly below, and 50% at worst).", "In an early sample, Quantum ESPRESSO differs from VASP by 7% (47 cases, mostly below, and at worst −9.9 against +1.9 mV) in the step, and 11% (56 cases, mostly below, and 18% at worst) in the bridge's energy. Each such percentage is the sum of the differences' sizes over the sum of the values'. A later case can differ by more than the sample's worst.", "A Janus layer's own step differs between the codes through Quantum ESPRESSO's potentials, which were made for PBE. In one MoSSe layer its step is 11% under VASP's with PseudoDojo's and 5% over with SG15's, while harder potentials move VASP's by under 2%.", "Band edges and gaps weren't checked against measurements. These methods' gaps, HSE06's included, are usually under a free layer's quasiparticle gap."], "layers_from_the_bottom": [{"layer": "BN", "structure": "a flat honeycomb", "r²SCAN+rVV10": {"own_lattice_constant_A": 2.498, "strain_percent": 1.0, "size_of_its_own_step_V": 0.0}}], "symmetry": "The two hollow stackings are each other's mirror images, with the same energy and opposite dipoles. So only the first is listed, and the bridge and the eclipsed stacking have no vertical dipole.", "lattice_constant_A": {"r²SCAN+rVV10": 2.523, "rev-vdW-DF2": 2.534, "optB86b-vdW": 2.535, "LDA": 2.514}, "binding_energy_in_the_lower_hollow_meV_per_A2": {"r²SCAN+rVV10": 19.49, "LDA": 10.34}, "stackings": {"first hollow": {"sites": "Ab Bc", "spacing_A": {"r²SCAN+rVV10": 3.293, "rev-vdW-DF2": 3.284, "optB86b-vdW": 3.267, "LDA": 3.221}, "potential's_step_mV": {"r²SCAN+rVV10": 121.0, "rev-vdW-DF2": 140.2, "optB86b-vdW": 146.6, "LDA": 159.6, "HSE06-D3(BJ)": 114.9}, "upward_force_left_on_the_upper_layer_eV_per_A_per_cell": {"HSE06-D3(BJ)": 0.017}, "electrons_moved_up_1e12_per_cm2": {"r²SCAN+rVV10": [-3.14]}, "rise_of_the_mean_potential_at_the_atoms_between_the_layers_mV": {"r²SCAN+rVV10": 118.1, "rev-vdW-DF2": 135.9, "rev-vdW-DF2 with spin–orbit coupling": 136.0, "optB86b-vdW": 142.2, "LDA": 155.2, "HSE06": 112.0}, "shear_mode_of_rigid_layers_per_cm": {"r²SCAN+rVV10": 36.7, "rev-vdW-DF2": 35.3, "optB86b-vdW": 36.3, "LDA": 37.9}, "breathing_mode_of_rigid_layers_per_cm": {"r²SCAN+rVV10": 87.5, "rev-vdW-DF2": 85.6, "optB86b-vdW": 87.9, "LDA": 82.2}, "note_on_the_edges": "In optB86b-vdW the conduction edge is a shallow state at Γ, which may reach far into the vacuum and so depend on its width. The vdW-DFs' are left out there, since their potential is noisy in the vacuum.", "gap_eV": {"r²SCAN+rVV10": 5.043, "rev-vdW-DF2": 4.393, "rev-vdW-DF2 with spin–orbit coupling": 4.393, "LDA": 4.268, "HSE06": 5.76}, "valence_and_conduction_edges_against_the_vacuum_above_eV": {"r²SCAN+rVV10": [-6.008, -0.965], "rev-vdW-DF2": [-5.934, -1.541], "rev-vdW-DF2 with spin–orbit coupling": [-5.934, -1.541], "LDA": [-6.019, -1.75], "HSE06": [-6.547, -0.787]}, "their_places": {"r²SCAN+rVV10": ["K, with 100% and 0% on the layers from the bottom", "M, with 38% and 62% on the layers from the bottom"], "rev-vdW-DF2 with spin–orbit coupling": ["K, with 100% and 0% on the layers from the bottom", "M, with 36% and 64% on the layers from the bottom"], "HSE06": ["K, with 100% and 0% on the layers from the bottom", "M, with 39% and 61% on the layers from the bottom"]}}, "bridge": {"sites": "midway between the hollows", "energy_over_the_first_hollow_meV_per_cell": {"r²SCAN+rVV10": 4.72, "LDA": 4.88, "HSE06-D3(BJ)": 3.75}, "spacing_A": {"r²SCAN+rVV10": 3.334, "LDA": 3.272}, "upward_force_left_on_the_upper_layer_eV_per_A_per_cell": {"HSE06-D3(BJ)": 0.017}}, "eclipsed": {"sites": "Ab Ab", "energy_over_the_first_hollow_meV_per_cell": {"r²SCAN+rVV10": 29.32, "rev-vdW-DF2": 26.97, "optB86b-vdW": 28.6, "LDA": 27.52, "HSE06-D3(BJ)": 22.48}, "spacing_A": {"r²SCAN+rVV10": 3.589, "rev-vdW-DF2": 3.574, "optB86b-vdW": 3.556, "LDA": 3.591}, "upward_force_left_on_the_upper_layer_eV_per_A_per_cell": {"HSE06-D3(BJ)": 0.012}}}, "sliding_between_the_hollows": {"change_in_the_step_from_the_first_to_the_second_mV": {"r²SCAN+rVV10": -242.0, "rev-vdW-DF2": -280.3, "optB86b-vdW": -293.2, "LDA": -319.2, "HSE06-D3(BJ)": -229.7}, "half_the_change_in_polarisation_pC_per_m": {"r²SCAN+rVV10": 1.071, "rev-vdW-DF2": 1.241, "optB86b-vdW": 1.298, "LDA": 1.413, "HSE06-D3(BJ)": 1.017}, "methods_agree_on_that_change's_sign": "yes", "barrier_from_the_lower_hollow_meV_per_cell": {"r²SCAN+rVV10": 4.72, "LDA": 4.88}, "barrier_from_the_lower_hollow_meV_per_A2": {"r²SCAN+rVV10": 0.856, "LDA": 0.892}, "largest_shear_stress_out_of_the_lower_hollow_MPa": {"r²SCAN+rVV10": 292.0, "rev-vdW-DF2": 267.0, "optB86b-vdW": 282.0, "LDA": 307.0}}, "lone_wall_between_opposite_domains": {"model": "These are worked out from each method's sliding curve and the layer's stiffness, by the continuum Frenkel–Kontorova model of two flat sheets that share the strain, and not from a cell with a wall in it. A shear wall runs along the slip, and a tensile one across it. The width is the slip over its steepest gradient.", "layer's_C11_and_C12_N_per_m": {"r²SCAN+rVV10": [285.6, 53.1], "rev-vdW-DF2": [271.8, 52.4], "optB86b-vdW": [271.1, 52.4], "LDA": [280.6, 58.6]}, "shear_wall's_energy_eV_per_nm": {"r²SCAN+rVV10": 0.757, "rev-vdW-DF2": 0.708, "optB86b-vdW": 0.726, "LDA": 0.755}, "shear_wall's_width_nm": {"r²SCAN+rVV10": 6.71, "rev-vdW-DF2": 6.83, "optB86b-vdW": 6.64, "LDA": 6.4}, "tensile_wall's_energy_eV_per_nm": {"r²SCAN+rVV10": 1.187, "rev-vdW-DF2": 1.114, "optB86b-vdW": 1.144, "LDA": 1.2}, "tensile_wall's_width_nm": {"r²SCAN+rVV10": 10.51, "rev-vdW-DF2": 10.75, "optB86b-vdW": 10.45, "LDA": 10.17}}, "r²SCAN+rVV10_along_the_long_diagonal": {"shift_from_the_eclipsed_stacking_A": [0.0, 0.728, 1.457, 1.821, 2.185], "energy_meV_per_cell": [29.32, 16.15, 0.0, 2.6, 4.72], "spacing_A": [3.589, 3.444, 3.293, 3.316, 3.334], "potential's_step_mV": [0.0, 28.5, 121.0, 82.7, 0.0]}, "r²SCAN+rVV10_structure_in_the_first_hollow": {"cell_A": [[2.1849, -1.2614, 0.0], [2.1849, 1.2614, 0.0], [0.0, 0.0, 18.0]], "fractional_positions": {"N": "0.0000 0.0000 0.4085; 0.3333 0.3333 0.5915", "B": "0.3333 0.3333 0.4086; 0.6667 0.6667 0.5914"}}, "run_times": ["r²SCAN+rVV10 relaxation in VASP, 8 runs (2 to 4 atoms): 38 to 268 s each on 8 vCPUs (AMD EPYC, Intel Xeon).", "r²SCAN+rVV10 relaxation in VASP, 4 runs (4 atoms): 216 to 374 s each on 16 vCPUs (AMD EPYC, Intel Xeon).", "r²SCAN+rVV10 single point and bands in VASP (4 atoms): 46 s on 16 vCPUs (AMD EPYC).", "r²SCAN+rVV10 single points in VASP (4 atoms): 394 s on 8 vCPUs (AMD EPYC).", "rev-vdW-DF2 relaxation in VASP, 10 runs (2 to 4 atoms): 17 to 245 s each on 8 vCPUs (AMD EPYC, Intel Xeon).", "rev-vdW-DF2 single point and bands in VASP (4 atoms): 62 s on 8 vCPUs (AMD EPYC).", "rev-vdW-DF2 single point and bands with spin–orbit coupling in VASP (4 atoms): 193 s on 16 vCPUs (AMD EPYC).", "rev-vdW-DF2 single points in VASP (4 atoms): 133 s on 8 vCPUs (AMD EPYC).", "optB86b-vdW relaxation in VASP, 10 runs (2 to 4 atoms): 16 to 234 s each on 8 vCPUs (AMD EPYC).", "optB86b-vdW single point and bands in VASP (4 atoms): 45 s on 8 vCPUs (AMD EPYC).", "optB86b-vdW single points in VASP (4 atoms): 163 s on 8 vCPUs (AMD EPYC).", "LDA relaxation in VASP, 10 runs (2 to 4 atoms): 10 to 169 s each on 8 vCPUs (AMD EPYC, Intel Xeon).", "LDA single point and bands in VASP (4 atoms): 50 s on 8 vCPUs (AMD EPYC).", "LDA single points in VASP (4 atoms): 82 s on 8 vCPUs (AMD EPYC).", "HSE06-D3(BJ) single point in VASP, 3 runs (4 atoms): 154 to 335 s each on 32 vCPUs (AMD EPYC, Intel Xeon).", "r²SCAN+rVV10 single points with spin in VASP (4 atoms): 313 s on 8 vCPUs (AMD EPYC).", "r²SCAN+rVV10 single points of the layers, together and alone, in VASP (4 atoms): 120 s on 8 vCPUs (AMD EPYC)."]}